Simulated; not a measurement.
{"formula": "Sc3B4", "space_group": "Immm", "property": "relaxed structure and formation energy", "method": {"name": "r²SCAN", "program": "dft", "known_error": "On alloys and other crystals with few anions or none in our tests, it missed measured formation enthalpies by 0.05 eV per atom and volumes by 1.5% on average. Its competing phases and elements may have used one too. Put on one zero, their energies agreed within 0.13 meV per atom in nine of ten, but about one magnetic run in fifty ended in another state."}, "notes": ["A learned potential took the relaxation's first steps, and DFT finished it. No distortion of lower symmetry was looked for, except any that an order of spins or orbitals brings, so the crystal may be unstable against one.", "The hull is built from a list of measured and predicted phases of these elements, in the same method. Most of those were relaxed by a learned potential and then loosely by DFT, which in a few left the potential's cell as it was.", "In our tests the cohesive energies of 22 transition metals missed by 0.4 eV per atom on average, and a compound carries its elements' errors in proportion.", "The states at the Fermi level are averaged over about 0.1 eV.", "A label such as Sc1 counts that element's sites, in the structure's order.", "Our list of phases has no other structure of this formula, so none was compared.", "r²SCAN can give a metal moments that are too large, or that the real one lacks, and can choose the wrong order."], "values": {"formation_energy_eV_per_atom": -0.707, "energy_above_hull_meV_per_atom": 67, "cohesive_energy_eV_per_atom": 5.97, "band_gap_eV": 0.0, "states_at_fermi_level_per_eV_per_atom": 0.41, "unenhanced_sommerfeld_coefficient_mJ_per_K2_per_mol_of_atoms": 0.97, "density_g_per_cm3": 3.53, "volume_Å3_per_atom": 11.96, "magnetic_order": "ferromagnetic", "kind_of_order_is_decided_in_this_method": true, "net_moment_μB_per_formula_unit": 0.86, "dimensions_of_bonding": 3, "is_polar": false, "nearest_neighbours_Å": {"B–B": 1.82, "Sc–B": 2.5}, "neighbours": {"Sc1": "12 B (4 at 2.53 and 8 at 2.54 Å) and 8 Sc (4 at 3.11, 2 at 3.17 and 2 at 3.54 Å)", "Sc2": "7 B (2 at 2.50, 4 at 2.53 and 1 at 2.99 Å) and 10 Sc at 3.11 to 3.54 Å", "B1": "3 B at 1.82 Å and 6 Sc (2 at 2.50 and 4 at 2.54 Å)", "B2": "2 B at 1.82 Å (121° apart) and 7 Sc (6 at 2.53 and 1 at 2.99 Å)"}, "lowest_mixture_of_other_formulas": [{"formula": "ScB2", "space_group": "P6/mmm", "share_of_atoms": 0.857, "formation_energy_eV_per_atom": -0.903, "structure_is_from": "the Materials Project"}, {"formula": "Sc", "share_of_atoms": 0.143}], "energy_above_that_mixture_meV_per_atom": 67}, "structure": {"cell": {"a": 3.168, "b": 3.538, "c": 14.931}, "sites": [["Sc", "2a", 0, 0, 0], ["Sc", "4j", 0.5, 0, 0.1793], ["B", "4i", 0, 0, 0.4391], ["B", "4j", 0.5, 0, 0.3792]], "relaxed_in": "r²SCAN", "before_relaxation": {"source": "a calculated one from the Alexandria database", "space_group": "Immm", "cell": {"a": 3.16, "b": 3.541, "c": 15.021}, "sites": [["Sc", "2a", 0, 0, 0], ["Sc", "4j", 0.5, 0, 0.1766], ["B", "4i", 0, 0, 0.4392], ["B", "4j", 0.5, 0, 0.3803]]}}, "notes_on_the_results": {"notes": ["The formation energy is relative to hcp Sc (ferromagnetic in r²SCAN, unlike the real metal; the moments lower it by about 40 meV per atom) and α-rhombohedral B."]}, "run_times": {"relaxation_and_ground_state": ["The learned potential PET-MAD, first guess at the structure, which DFT may not use (7 atoms): 12 s on 4 vCPUs (AMD EPYC).", "r²SCAN single point, 8 runs: from 6 s (7 atoms, 480 k-points, spin-polarised, light settings) to 91 s (7 atoms, 400 k-points, spin-polarised, light settings) on 4 vCPUs, summing to 3.0 min.", "r²SCAN single point, 9 runs (spin-polarised): from 5 s (7 atoms, 400 k-points, light settings) to 20 s (14 atoms, 200 k-points, light settings) on 16 vCPUs, summing to 1.8 min.", "r²SCAN relaxation (7 atoms, 480 k-points, spin-polarised, 6 steps): 32 s on 4 vCPUs (Intel Xeon Platinum 8488C).", "r²SCAN single point (28 atoms, 128 k-points, spin-polarised, light settings): 8 s on one H100 GPU.", "r²SCAN single point with band energies (7 atoms, 1,024 k-points, bands at 451 k-points, spin-polarised): 60 s on 4 vCPUs (Intel Xeon Platinum 8488C).", "Together these used 48 vCPU-minutes and 8 s of an H100."]}}